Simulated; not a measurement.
{"formula": "Zr2MnFe", "space_group": "P4/mmm", "property": "plasma frequency and Fermi velocity", "method": {"name": "r²SCAN", "program": "The DFT code and BoltzTraP2 26.3.1", "known_error": "In our tests on 28 metals, its plasma frequencies missed the measured ones by 13% in the median and were mostly too high, most of all in the magnets Fe and FeSn, at 1.7 and 2.6 times the measured."}, "notes": ["BoltzTraP2 interpolated the bands from 272 irreducible k-points. The sums over the Fermi surface are at 300 K, without spin–orbit coupling. The plasma frequency is Drude's, unscreened. All electrons are taken to have one mean free path λ, which isn't calculated. Correlations that make electrons heavier are left out.", "These are the figures of the magnetic order that is given, and can change much with that order.", "The remaining notes are on the crystal's structure and ground state.", "r²SCAN puts the magnetic metals Cr, Fe and Co too low in energy beside many of their compounds, so one that has been made can seem unstable, most of all where that element is among its competing phases.", "r²SCAN can give a metal moments that are too large, or that the real one lacks, and can choose the wrong order."], "values": {"plasma_frequency_eV": 5.69, "rms_fermi_velocity_1e5_m_per_s": 4.34, "resistivity_times_mean_free_path_1e-16_ohm_m2": 7.25, "lowest_plasma_frequency_eV": 5.58, "highest_plasma_frequency_eV": 5.91, "resistivity_times_mean_free_path_along_best_axis_1e-16_ohm_m2": 6.28, "resistivity_times_mean_free_path_along_worst_axis_1e-16_ohm_m2": 7.85, "spin_polarisation_of_current_percent": 19}, "structure": {"cell": {"a": 4.652, "c": 3.287}, "sites": [["Zr", "2e", 0, 0.5, 0.5], ["Mn", "1a", 0, 0, 0], ["Fe", "1c", 0.5, 0.5, 0]], "relaxed_in": "r²SCAN", "starting_structure": "a calculated one from the Alexandria database"}, "ground_state": {"method": "r²SCAN", "program": "dft", "energy_above_hull_meV_per_atom": 138, "magnetic_order": "ferrimagnetic"}, "notes_on_the_results": {"notes": ["The plasma frequency is 5.58 eV in the ab plane and 5.91 along c, with a root mean square of 5.69.", "The resistivity times λ is 7.85 × 10⁻¹⁶ Ω m² in the ab plane and 6.28 along c, with a harmonic mean of 7.25.", "The mean plasma frequency is 4.39 eV for the majority spin and 3.62 eV for the minority spin, which add in squares. In these sums the two spins have 0.34 and 0.84 states per eV and atom, with root-mean-square velocities of 6.26 and 3.26 × 10⁵ m/s. With one relaxation time, the current's spin polarisation is 19%, in favour of the majority spin.", "The remaining notes are on the crystal's structure and ground state.", "Another structure of this formula, one built by analogy with a form of Zr₂TcFe, in space group Fm-3m, lies 13 meV per atom below the crystal."]}, "run_times": {"this_property": ["r²SCAN single point with band energies (4 atoms, 2,744 k-points, bands at 110 k-points, spin-polarised): 46 s on 4 vCPUs (Intel Xeon).", "r²SCAN single point with band energies, 2 runs (4 atoms, 2,744 k-points, spin-polarised): 25 s (bands at 272 k-points) and 25 s (bands at 320 k-points) on 16 vCPUs (Intel Xeon).", "BoltzTraP2, band interpolation and Boltzmann transport, 2 runs (4 atoms, 10 bands): 10 s (110 irreducible k-points) and 14 s (272 irreducible k-points) on 4 vCPUs (AMD EPYC).", "Together these used 18 vCPU-minutes."]}}